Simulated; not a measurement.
{"molecule": "MgI", "what": "The cross section and rate for the ionisation of magnesium monoiodide by electrons, with its polarisability, in the gas", "formula": "IMg", "about": "Each species is calculated as one molecule in vacuum, in its lowest form found. Molecules are chosen to fill series, and some have never been made.", "series": ["The ions of MI, in the gas", "The ions of MgX, in the gas"], "method": {"structure": "The lowest form found of the neutral, a doublet, from starts that the learned potential OrbMol-v2 proposed. It was relaxed in ωB97X-D3(BJ), in PySCF.", "cross_section": "The binary-encounter-Bethe (BEB) model of Kim and Rudd (Phys. Rev. A 50, 3954), a formula with no fitted constant, on the binding and kinetic energies of Hartree–Fock orbitals from PySCF 2.15.1. Those are in def2-TZVP. The level with the largest share (95%) of the orbital that ωB97X-D3(BJ)'s ion lacks is moved to ωB97M-V's vertical ionisation energy, as is any that lies above that, and the others keep Hartree–Fock's energies, which are often too deep. The rates depend strongly on those levels, so they're rougher than the peak. It's the total over all the ions that a collision gives, but leaves out excitation followed by autoionisation. Orbitals of like energies are listed together. Atoms beyond Ne have that basis uncontracted, and SBKJC core potentials, after Huo and Kim (Chem. Phys. Lett. 319, 576). Ionisation from those cores is left out.", "on_G₀W₀'s_levels": "The same sum, on ωB97X-D3(BJ)'s orbitals in that basis, with their binding energies from PySCF's G₀W₀ (density-fitted, by analytic continuation), and with no level moved. Each estimates a band of the photoelectron spectrum, without spin–orbit coupling, though beyond about 20 eV a real band often breaks up into satellites. Levels that DFT puts deeper than 40 eV only keep DFT's energies, and are marked so. A level's make-up is Löwdin's, in the free atoms' orbitals. Each spin has levels of its own, which only roughly stand for the ion's multiplets.", "dipole_and_polarisability": "ωB97M-V without its VV10 term, in PySCF, with all electrons in x2c-TZVPPall and diffuse functions. The polarisability is the electronic part alone, from the dipole in small static fields."}, "checks_against_measurements": ["On 13 measured peak cross sections of main-group molecules (etchants, CO2 and halides of Si, Ga, Ge and Sn), BEB on Hartree–Fock's levels is off by a mean of 1.54 Å² (20.6%), and it misses the limits that were set beforehand (20% in values, 50% in their differences, and 85% of those with the right sign). Its mean signed error is -9.8%, and its largest is 3.71 Å². Its differences between related molecules are 38% off, and 10 of the 11 that are clearly not zero have the right sign. On those 13, BEB on G₀W₀'s levels is off by 22.7%, and misses the limits too. On 7 more (alcohols, oxides of nitrogen and C2H2), which are too few to judge, the two are off by 12.5% and 20.6%, or 16.1% and 19.5% with a rough value for SiMe4.", "The rates, and the cross sections away from the peak, aren't checked.", "On 240 measured photoelectron bands up to 20 eV, of 50 small closed-shell molecules with no metal (matched in order), G₀W₀ is off by a mean of 0.24 eV (1.6%) and at most 1.0 eV, which passes the limit of 3% that was set beforehand. On 58 measured first bands of closed shells, many with heavy atoms, G₀W₀ is off by a mean of 0.15 eV (1.3%) and at most 0.5 eV, which passes the limit of 3% that was set beforehand. Radicals' aren't checked.", "On 16 measured polarisabilities (of hydrides, halides, three metallocenes and OsO4), ωB97M-V is off by a mean of 0.31 Å³ (3.6%), which passes the limit of 6% that was set beforehand, as do its trends. It had no case like this one, so this counts as unchecked."], "vertical_ionisation_energy_eV": {"ωB97M-V": 7.38, "PBE0-D3(BJ)": 7.53, "r²SCAN-D4": 7.54, "B2GP-PLYP-D3(BJ)": 7.45, "CCSD(T)": 7.42}, "Hartree–Fock_orbitals_[binding_eV,kinetic_eV,electrons]": [[7.7, 6.3, 1, "moved to the ionisation energy"], [9.7, 12.1, 4], [10.9, 11.5, 1], [11.4, 10.7, 1], [23.3, 9.9, 2]], "BEB_cross_section_Å²": {"8 eV": 0.182, "10 eV": 0.88, "12 eV": 2.39, "15 eV": 4.53, "20 eV": 6.83, "30 eV": 8.88, "50 eV": 9.46, "70 eV": 8.89, "100 eV": 7.83, "200 eV": 5.42, "500 eV": 2.87, "1000 eV": 1.67}, "its_peak": {"eV": 44, "Å²": 9.5}, "BEB_rate_coefficient_for_Maxwellian_electrons_m³_per_s": {"kT = 2 eV": {"value": 1.2e-15, "with_the_methods'_highest_and_lowest_ionisation_energies": [1.1e-15, 1.2e-15]}, "kT = 3 eV": {"value": 6.5e-15, "with_the_methods'_highest_and_lowest_ionisation_energies": [6.3e-15, 6.5e-15]}, "kT = 5 eV": {"value": 2.9e-14, "with_the_methods'_highest_and_lowest_ionisation_energies": [2.8e-14, 2.9e-14]}, "kT = 10 eV": {"value": 1e-13, "with_the_methods'_highest_and_lowest_ionisation_energies": [1e-13, 1e-13]}}, "on_G₀W₀'s_levels": {"G₀W₀_levels_[binding_eV,kinetic_eV,electrons,make-up]": [[7.7, 6.5, 1, "67% Mg 3s, 20% I 5p"], [9.5, 12.3, 4, "99% I 5p"], [10.6, 11.4, 1, "84% I 5p"], [11.0, 10.7, 1, "76% I 5p, 21% Mg 3s"], [20.2, 10.1, 2, "95% I 5s"]], "BEB_cross_section_Å²": {"8 eV": 0.0767, "10 eV": 0.837, "12 eV": 2.45, "15 eV": 4.63, "20 eV": 6.98, "30 eV": 9.2, "50 eV": 9.8, "70 eV": 9.2, "100 eV": 8.1, "200 eV": 5.6, "500 eV": 2.96, "1000 eV": 1.72}, "its_peak": {"eV": 44, "Å²": 9.85}, "BEB_rate_coefficient_for_Maxwellian_electrons_m³_per_s": {"kT = 2 eV": 1.1e-15, "kT = 3 eV": 6.5e-15, "kT = 5 eV": 2.9e-14, "kT = 10 eV": 1.1e-13}, "agreement": "Its first level, at 7.70 eV, is 4% above ωB97M-V's vertical ionisation energy without its spin–orbit shift. Its peak is 4% above that on Hartree–Fock's levels, and its rate at kT = 3 eV is 1% below theirs."}, "in_ωB97M-V": {"dipole_moment_D": 3.43, "mean_polarisability_Å³": 12.6}, "atoms_in_ωB97X-D3(BJ)_Å": "Mg 0.000 0.000 0.000; I 0.063 0.903 2.377", "run_times": ["ωB97X-D3(BJ) relaxations of a neutral species, with its vibrations, and its single points in four functionals and with spin–orbit coupling, and its ions at that structure, its Hartree–Fock orbitals and its dipole in small fields, in PySCF (2 atoms): 72 s on 4 vCPUs (AMD EPYC).", "ωB97X-D3(BJ) single points of a neutral and its cation, with the neutral's Hartree–Fock orbitals and G0W0 levels, in PySCF (2 atoms): 16 s on 4 vCPUs (AMD EPYC)."]}